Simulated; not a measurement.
{"formula": "Cs2CeSm2S6", "space_group": "C2/m", "property": "electric field gradients and quadrupole couplings", "method": {"name": "r²SCAN+rVV10", "program": "our DFT code", "known_error": "In our tests on 74 crystals, 83 quadrupole couplings of various elements lay typically 10% from the measured ones, and within 25% four times in five, though small ones can be far off."}, "notes": ["The gradients are for atoms at rest. Vzz is the tensor's principal value of largest size. A coupling is the size of eQVzz/h, for the isotope's tabulated quadrupole moment Q (Stone, IAEA, INDC(NDS)-0833, 2021). A site's number counts its element's sites in the structure's order.", "Spin–orbit coupling is left out, which can move the gradients at and beside Ce. In our tests it moved some heavy elements' by next to nothing, and Bi's in Bi₂Se₃ by over half.", "Any hyperfine field from the 4f moments of Sm is left out.", "The remaining notes are on the crystal's structure and ground state.", "Sm is calculated as trivalent, with its 4f electrons held in the core, so their moment and levels are left out. Its PAW file is pslibrary's, regenerated with an added f projector that was set by agreement with VASP.", "r²SCAN leaves the 4f electron of trivalent Ce at the Fermi level, which can make an insulator a metal. A partly filled 4f shell has several states in r²SCAN, and a calculation can end in one that is up to 0.1 eV per atom above the lowest. Sm's empty 4f level may really lie below the conduction band, and narrow the gap.", "The gap in r²SCAN+rVV10 is typically 20 to 30% too narrow, by our tests."], "caution": "Some of these results are doubtful; see the notes after them.", "structure": {"cell": {"a": 7.092, "b": 12.26, "c": 8.506, "beta": 106.42}, "sites": [["Cs", "4g", 0, 0.1691, 0], ["Ce", "2c", 0, 0, 0.5], ["Sm", "4h", 0, 0.3338, 0.5], ["S", "4i", 0.2631, 0, 0.3195], ["S", "8j", 0.2237, 0.1636, 0.6806]], "relaxed_in": "r²SCAN+rVV10", "starting_structure": "a calculated one from the Alexandria database"}, "values": {"sites": {"Cs": {"Vzz_1e21_V_per_m2": -12.4, "asymmetry": 0.07, "isotope": "133Cs", "quadrupole_coupling_size_MHz": 1.02, "highest_NQR_line_MHz": 0.219}, "Ce": {"Vzz_1e21_V_per_m2": 6.69, "asymmetry": 0.08}, "Sm": {"Vzz_1e21_V_per_m2": null}, "S1": {"Vzz_1e21_V_per_m2": -0.39, "asymmetry": 0.89, "Vzz_axis": "at 51° to its shortest bond (to Ce)", "isotope": "33S", "quadrupole_coupling_size_MHz": 0.648, "highest_NQR_line_MHz": 0.365}, "S2": {"Vzz_1e21_V_per_m2": -0.42, "asymmetry": 0.86, "Vzz_axis": "at 67° to its shortest bond (to Ce)", "isotope": "33S", "quadrupole_coupling_size_MHz": 0.704, "highest_NQR_line_MHz": 0.393}}}, "ground_state": {"method": "r²SCAN+rVV10", "program": "our DFT code", "energy_above_hull_meV_per_atom": 25, "magnetic_order_without_the_4f_moments_of_Sm": "none"}, "notes_on_the_results": {"notes": ["In 10²¹ V/m², Vzz comes out as +5.97 (asymmetry 0.07) at Sm. That isn't given as a value, since the 4f electrons are frozen as a round shell, which leaves out their own gradient.", "By Löwdin's projections, S1's p orbital along the axis of Vzz holds 1.57 electrons, and the two across it 1.57 each on average; S2's p orbital along the axis of Vzz holds 1.59 electrons, and the two across it 1.57 each on average. These counts move charge from anions to cations, so they compare only between sites with like neighbours, and to about 0.03 electron. In our tests an imbalance of under 0.2 electron followed the gradient poorly.", "Where the asymmetry is near 1, Vzz's sign and axis say little.", "The remaining notes are on the crystal's structure and ground state.", "Its Ce comes out tetravalent, with no moment, which is doubtful in a compound without N, O, F or Cl: in our tests Ce was trivalent in all 30 such compounds that had a gap and a measured structure, though most of their formulas ask for that. So the real crystal, if it exists, may have moments on Ce, and then a narrower gap or none, whatever the method's usual error."]}, "run_times": {"this_property": ["Our DFT code, r²SCAN+rVV10 single point with electric field gradients (11 atoms, 108 k-points): 17 s on 16 vCPUs (Intel Xeon).", "Our DFT code, r²SCAN+rVV10 single point (11 atoms, 108 k-points): 17 s on 16 vCPUs (Intel Xeon).", "Together these used 9.1 vCPU-minutes."]}}